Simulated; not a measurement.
{"formula": "Ba2SeS", "space_group": "I4_1/amd", "property": "refractive index and optical absorption", "method": {"name": "r²SCAN+rVV10 by independent particles, moved to HSE06's gap, without excitons, local fields, phonons or spin–orbit coupling", "program": "dft", "known_error": "In our tests on 54 crystals with direct gaps over 1.2 eV, it missed the refractive index measured below the gap by 3% on average, while Abbe numbers were about a quarter too high, and absorption near the edge was often only half the measured."}, "notes": ["The onsets share the error of HSE06's gap. In our tests on 150 semiconductors to which it gave 1 to 4 eV, HSE06 missed the measured gap by 0.3 eV on average, and was up to about 1 eV too narrow in ionic ones.", "The remaining notes are on the crystal's structure and ground state.", "The gap in r²SCAN+rVV10 is typically 20 to 30% too narrow, by our tests."], "caution": "Some of these results are doubtful; see the notes after them.", "structure": {"origin_choice": 2, "cell": {"a": 6.506, "c": 12.989}, "sites": [["Ba", "8e", 0, 0.25, 0.1301], ["Se", "4a", 0, 0.75, 0.125], ["S", "4b", 0, 0.25, 0.375]], "relaxed_in": "r²SCAN+rVV10", "starting_structure": "a calculated one from the Alexandria database"}, "values": {"refractive_index_at_long_wavelengths": 2.15, "electronic_permittivity": 4.61, "refractive_index_at_589_nm": 2.26, "birefringence_at_long_wavelengths": 0.0, "birefringence_at_589_nm": 0.0, "abbe_number": 12, "onset_of_direct_absorption_at_1_per_μm_eV": 3.06, "onset_above_band_gap_eV": 0.13, "onset_of_direct_absorption_at_10_per_μm_eV": 3.38, "direct_absorption_at_589_nm_per_μm": 0, "efficiency_of_an_ideal_solar_cell_0.5_μm_thick_by_direct_absorption_percent": 4.1}, "ground_state": {"method": "r²SCAN+rVV10", "program": "dft", "energy_above_hull_meV_per_atom": 7, "magnetic_order": "none"}, "notes_on_the_results": {"notes": ["Every transition is moved up by 0.55 eV, which makes the least direct gap 2.92 eV, as in HSE06. That is also its band gap.", "The transition across r²SCAN+rVV10's least direct gap, at Γ, is forbidden or nearly so: its Kane energy 2|p|²/m is under 0.01 eV. The first transition at that point whose mean Kane energy is 1 eV or more lies 0.17 eV higher.", "Some polarisation reaches 1 per μm at 2.99 eV, and at 3.10 eV all of them do, a spread of 0.11 eV. By axis, it is first reached at 3.10 eV across c and 2.99 eV along c.", "Up to 10 eV, the mean ε₂, smoothed by 0.1 eV, has peaks of 7.3 at 6.8 eV and 7.4 at 7.6 eV.", "Sunlight (AM1.5G) offers 2.3 mA/cm² above the band gap of 2.92 eV, of which a film 500 nm thick on a mirror, with no reflection at its front, absorbs 1.7. With only the radiative loss of a perfect absorber with that gap, a film's efficiency would be 4.1%.", "Spin–orbit coupling, which is left out, narrows the band gap by 0.10 eV, and may move the onsets by as much."]}, "run_times": {"this_property": ["HSE06 single point with band energies (8 atoms, 32 k-points, bands at 1 k-point): 12 s on 16 vCPUs (AMD EPYC).", "r²SCAN+rVV10 single point with independent-particle optics (8 atoms, 75 k-points, 110 bands, k·p interpolation between the k-points): 25 s on 4 vCPUs (AMD EPYC).", "r²SCAN+rVV10 single point with independent-particle optics (8 atoms, 75 k-points, 1 k-point for the optics, 37 empty bands): 14 s on 4 vCPUs (AMD EPYC).", "Together these used 5.8 vCPU-minutes."]}}